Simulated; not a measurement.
{"formula": "ScHSe", "space_group": "P-6m2", "property": "refractive index and optical absorption", "method": {"name": "r²SCAN by independent particles, moved to HSE06's gap, without excitons, local fields, phonons or spin–orbit coupling", "program": "dft", "known_error": "In our tests on 54 crystals with direct gaps over 1.2 eV, it missed the refractive index measured below the gap by 3% on average, while Abbe numbers were about a quarter too high, and absorption near the edge was often only half the measured."}, "notes": ["The onsets share the error of HSE06's gap. In our tests on 150 semiconductors to which it gave 1 to 4 eV, HSE06 missed the measured gap by 0.3 eV on average, and was up to about 1 eV too narrow in ionic ones."], "caution": "Some of these results are doubtful; see the notes after them.", "values": {"refractive_index_at_long_wavelengths": 3.2, "electronic_permittivity": 10.3, "refractive_index_at_589_nm": 3.55, "refractive_index_at_589_nm_by_polarisation": {"across c": 3.51, "along c": 3.67}, "birefringence_at_long_wavelengths": 0.013, "birefringence_at_589_nm": 0.164, "abbe_number": null, "onset_of_direct_absorption_at_1_per_μm_eV": 1.49, "onset_above_band_gap_eV": 0.01, "onset_of_direct_absorption_at_10_per_μm_eV": 2.61, "direct_absorption_at_589_nm_per_μm": 7.3, "efficiency_of_an_ideal_solar_cell_0.5_μm_thick_by_direct_absorption_percent": 31.6}, "structure": {"cell": {"a": 3.606, "c": 3.702}, "sites": [["Sc", "1a", 0, 0, 0], ["H", "1c", "1/3", "2/3", 0], ["Se", "1f", "2/3", "1/3", 0.5]], "relaxed_in": "r²SCAN", "starting_structure": "a calculated one, made by putting other elements into a structure from the Materials Project or the Crystallography Open Database and relaxing it with the learned potential PET-OMat"}, "ground_state": {"method": "r²SCAN", "program": "dft", "energy_above_hull_meV_per_atom": 0, "magnetic_order": "none"}, "notes_on_the_results": {"notes": ["Every transition is moved up by 0.41 eV, which makes the least direct gap 1.48 eV, as in HSE06. That is also its band gap.", "The transition across r²SCAN's least direct gap, at A, is allowed: its Kane energy 2|p|²/m is 7.24 eV, as a mean over polarisations (11 across c and 0.00 along c). That is summed over the 2 transitions within about 0.03 eV of the lowest.", "Some polarisation reaches 1 per μm at 1.48 eV, and at 2.53 eV all of them do, a spread of 1.05 eV. By axis, it is first reached at 1.48 eV across c and 2.53 eV along c.", "Up to 8 eV, the mean ε₂, smoothed by 0.1 eV, has peaks of 15 at 3.6 eV and 16 at 5.2 eV.", "Light of 589 nm lies above the direct gap, so the index there is the real part of a complex one, which we haven't tested and which can change fast with the wavelength. The mean index rises by 0.1733 from 656 to 486 nm, for an Abbe number of 14.7, which doesn't count, since the crystal absorbs at or near those wavelengths.", "Sunlight (AM1.5G) offers 29.6 mA/cm² above the band gap of 1.48 eV, of which a film 500 nm thick on a mirror, with no reflection at its front, absorbs 28.9. With only the radiative loss of a perfect absorber with that gap, a film's efficiency would be 31.6%.", "The remaining notes are on the crystal's structure and ground state.", "At its size, the gap in r²SCAN is typically 20 to 40% too narrow, by our tests, and can be under half the real one."]}, "run_times": {"this_property": ["HSE06 single point with band energies (3 atoms, 8×8×8 k-mesh, bands at 1 k-point): 5 s on 16 vCPUs (AMD EPYC).", "r²SCAN single point with independent-particle optics (3 atoms, 8×8×8 k-mesh, 29 bands, k·p interpolation between the k-points): 10 s on 4 vCPUs (AMD EPYC).", "r²SCAN single point with independent-particle optics (3 atoms, 8×8×8 k-mesh, 1 k-point for the optics, 10 empty bands): 4 s on 4 vCPUs (AMD EPYC).", "Together these used 2.3 vCPU-minutes."]}}